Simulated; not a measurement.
{"formula": "MnP2S6", "space_group": "R3", "property": "magnetocrystalline anisotropy and orbital moments", "method": {"name": "r²SCAN with spin–orbit coupling, in the projected form, by second variation", "program": "dft", "known_error": "On insulators with first-row d³ or high-spin d⁵ ions in our tests, it missed the measured anisotropy by up to 0.35 meV per magnetic atom. On eight of those in the DFT code, second variation missed by up to 0.13 meV, which was half of that crystal's measured value, and gave the wrong sign for one with a tiny anisotropy. r²SCAN has no unique form for spins that can tilt. On 60 random magnets with small cells, in the DFT code but with older PAW data and coarser k-meshes, the spin–orbit part in its multicollinear form, which we trust less, differed from the projected form's by a median of 21%, and had the other sign for 6. In the projected form, second variation came within 10% of self-consistent runs for 56 of the 58 of those that had both."}, "notes": ["The anisotropy is for 0 K, and includes the dipolar energy. We haven't tested the orbital moments against measurements.", "An element's sites are numbered as they come in the structure.", "The remaining notes are on the crystal's structure and ground state.", "Without a U, the gap in r²SCAN+rVV10 of a compound with moments on an open d shell can be several times too narrow.", "r²SCAN+rVV10 can choose the wrong magnetic order, or give one to a crystal that really has none."], "caution": "Some of these results are doubtful; see the notes after them.", "values": {"anisotropy_constant_MJ_per_m3": -0.036, "anisotropy_energy_meV_per_magnetic_atom": -0.042, "easy_plane_at_right_angles_to": "c", "direction_is_clear_of_the_known_error": false, "spin_magnetisation_T": 0.19, "orbital_moments_μB": {"spins along c": {"Mn": 0.003}, "spins along a": {"Mn": 0.004}}}, "structure": {"cell": {"a": 5.838, "c": 19.086}, "sites": [["Mn", "3a", 0, 0, 0], ["P", "3a", 0, 0, 0.2766], ["P", "3a", 0, 0, 0.3893], ["S", "9b", 0.0111, 0.3157, 0.0817], ["S", "9b", 0.0101, 0.6953, 0.9182]], "relaxed_in": "r²SCAN+rVV10", "starting_structure": "a calculated one from the Alexandria database"}, "ground_state": {"method": "r²SCAN+rVV10", "program": "dft", "energy_above_hull_meV_per_atom": 41, "magnetic_order": "ferromagnetic"}, "notes_on_the_results": {"notes": ["Spin–orbit coupling is added to the collinear state by second variation. In r²SCAN the spin moments within atomic spheres are Mn 3.10, S1 −0.04, S2 −0.03 μB. Without spin–orbit coupling, and on a rough k-mesh, the gap is about 0.8 eV.", "The spins come out lying in the plane at right angles to c. Along c they cost 0.042 meV per magnetic atom more, so K = −0.0362 MJ/m³. K is less than semilocal functionals usually miss by in an insulator, so which direction is easier isn't settled.", "In meV per magnetic atom, the energy along a less that along c is made of −0.0359 from spin–orbit coupling in second variation and −0.0065 from the dipolar fields between the atoms (without a sample's shape). Half the change in each element's spin–orbit energy is Mn −0.0643, P +0.0001, S +0.0288. That splits what two elements cause together equally between them, and would add up to the first part if second order were exact.", "Orbital moments are means over a site's atoms, projected on orthogonalised (Löwdin) atomic orbitals, in second variation, and positive where parallel to the atom's spin.", "The anisotropy field 2|K|/M would be 0.49 T, but no field, magnetic hardness or energy product is given as a value, since K's sign isn't settled.", "The dipolar part is summed over the spin density of the run without spin–orbit coupling. It leaves out each atom's field on itself, taking an atom to be all the points that lie nearest to it. With touching spheres as the atoms, it would be −0.0092 meV per magnetic atom, in place of −0.0065.", "In its projected form, r²SCAN sees the spin density only along the direction that is being tested, so a tilt of the spins away from that direction has no exchange field.", "The finest k-mesh has 784 points, with a smearing of 0.05 eV. The directions are compared by their free energies at that smearing. The PAW data and the cutoff, of 528 eV, are the defaults of the DFT code."]}, "run_times": {"this_property": ["r²SCAN single point (9 atoms, 98 k-points, spin-polarised): 13 s on 4 vCPUs (Intel Xeon).", "NumPy and SciPy, dipolar sum over the spin density: 6 s on 4 vCPUs (Intel Xeon).", "r²SCAN single point with force-theorem magnetic anisotropy, continued from the converged state, 2 runs (9 atoms, 98 k-points, spin-polarised): 28 s and 86 s (784-point k-mesh for the non-self-consistent bands) on 4 vCPUs (Intel Xeon).", "Together these used 8.9 vCPU-minutes."]}}